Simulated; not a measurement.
{"formula": "MgAg4Au2", "space_group": "P1", "property": "orbital make-up of the electronic states", "method": {"name": "r²SCAN, with Löwdin's projections of the states", "program": "our DFT code", "known_error": "In our tests on 61 crystals, our DFT code and VASP agreed within 0.05 eV on a centre and 1 point on a share nine times in ten, but another choice of orbitals often changes a share by 10 to 60% of itself, and typically moves a centre by 0.1 eV, or by 0.3 for an early metal's d and 0.7 for a metal's p."}, "notes": ["Our DFT code projects the states on free atoms' orbitals, made orthogonal by Löwdin's method, and our own script averages over energy, so counts and shares are approximate.", "A shell's centre is the mean energy of the middle 80% of its filled states, over all its element's atoms, and its marks are the means around their 10% and 90% points. Its count includes its share of the bonds, so a formally empty shell has one too.", "Energies are from the Fermi level, and states are counted down to −12 eV. A shell may have gaps between its marks, so its centre is a mean and needn't be a level. Weight in a distant band can pull a mark far out, and the centre too.", "Densities of states are of both spins, and are converged to about 5%, except beside narrow peaks and in dips. Those at the Fermi level are averaged over about 0.1 eV, so beside a steep edge they take in its tail.", "These states are calculated without spin–orbit coupling, which would split Au 5d."], "caution": "Some of these results are doubtful; see the notes after them.", "structure": {"cell": {"a": 5.813, "b": 6.49, "c": 7.695, "alpha": 104.69, "beta": 112.15, "gamma": 102.88}, "sites": [["Mg", "1a", 0, 0, 0], ["Mg", "1a", 0.215, 0.7235, 0.5743], ["Ag", "1a", 0.1374, 0.1519, 0.7098], ["Ag", "1a", 0.2747, 0.2905, 0.4221], ["Ag", "1a", 0.501, 0.0134, 0.999], ["Ag", "1a", 0.6406, 0.1553, 0.7122], ["Ag", "1a", 0.7106, 0.7238, 0.5685], ["Ag", "1a", 0.777, 0.2944, 0.4241], ["Ag", "1a", 0.8455, 0.8649, 0.2864], ["Ag", "1a", 0.9169, 0.4351, 0.139], ["Au", "1a", 0.0684, 0.5893, 0.8509], ["Au", "1a", 0.345, 0.8612, 0.2892], ["Au", "1a", 0.4103, 0.4275, 0.1344], ["Au", "1a", 0.5664, 0.588, 0.8515]], "relaxed_in": "r²SCAN", "starting_structure": "a calculated one from the Alexandria database"}, "values": {"filled_shells": {"Ag 4d": {"electrons_per_atom": 9.9, "centre_eV": -4.89, "lower_mark_eV": -6.3, "upper_mark_eV": -3.4}, "Au 5d": {"electrons_per_atom": 9.8, "centre_eV": -4.52, "lower_mark_eV": -6.3, "upper_mark_eV": -3.0}}, "states_at_the_fermi_level_per_eV_per_atom": 0.27, "mean_states_per_eV_per_atom_in_ranges_from_the_fermi_level": {"−1.5 to 0 eV": 0.26, "−0.3 to 0 eV": 0.28, "0 to 0.3 eV": 0.25, "0 to 1.5 eV": 0.26}, "shares_at_the_fermi_level_percent": {"Ag 4d": 8, "Au 5d": 8, "the rest": 84}, "states_at_the_fermi_level_per_eV_per_atom_of_its_element": {"Ag 4d": 0.039, "Au 5d": 0.074}}, "ground_state": {"method": "r²SCAN", "program": "our DFT code", "energy_above_hull_meV_per_atom": 45, "magnetic_order": "none"}, "notes_on_the_results": {"notes": ["Within 1.5 eV of the Fermi level the density of states, per eV and atom and averaged over about 0.1 eV, is highest (0.28) at −0.15 eV. Within 1.5 eV of the Fermi level it is lowest (0.24) at the lower end of that range.", "The rest of the states lies in shells that aren't named, such as most elements' outer s, or in no orbital, as between the atoms. At the Fermi level it is so large that the named shells are a poor description. Most metals' empty p shells aren't projected on, so their neighbours' counts and shares take in part of that weight."]}, "run_times": {"this_property": ["Our DFT code, r²SCAN single point with density of states (14 atoms, 252 k-points, 1,430-point k-mesh for the density of states): 5.6 min on 16 vCPUs (Intel Xeon)."]}}